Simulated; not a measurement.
{"formula": "SrBiPuO6", "space_group": "P-31c", "property": "relaxed structure and formation energy", "method": {"name": "r²SCAN", "program": "dft", "known_error": "On compounds of Pa to Cm in our tests, with or without rVV10, it missed over 50 measured formation enthalpies by 0.07 to 0.08 eV per atom and 147 volumes by 2.2% on average."}, "notes": ["A learned potential took the relaxation's first steps, and DFT finished it. No distortion of lower symmetry was looked for, except any that an order of spins or orbitals brings, so the crystal may be unstable against one.", "The values with spin–orbit coupling rest on a further run, with no atom moved and the spins started along c. All the others leave it out. With Pa to Cm we haven't tested the coupling's effect on the formation energy against measurement, and it can differ much between functionals and between programs.", "The hull is built from a list of measured and predicted phases of these elements, in the same method. Most of those were relaxed by a learned potential and then loosely by DFT, which in a few left the potential's cell as it was.", "In our tests the cohesive energies of Th to Cm missed by up to 1 eV per atom.", "Without spin–orbit coupling, which lowers free atoms of Tl, Pb, Bi and Po, the cohesive energy is too high.", "The density takes Pu's mass number as 244.", "Our list of phases has no other structure of this formula, so none was compared.", "A partly filled 5f shell has several states in r²SCAN, and a calculation can end in one that is up to 0.1 eV per atom above the lowest, with another gap and another ranking of the magnetic orders.", "The moments on plutonium are the spins alone, without the orbital moment, which opposes the spin and is usually as large or larger. The real moments on plutonium, and their order, may be quite different, or they may vanish.", "Plutonium has no stable isotope, so this crystal is radioactive.", "Its gap is called direct or indirect in the zone of the magnetic cell, which is twice as large as the crystal's primitive cell and folds its bands. r²SCAN puts the filled 5f levels of plutonium too high and the empty ones too low, so the real gap may be much wider than r²SCAN's, as it was by 1.5 to 2 eV in our tests of three dioxides.", "With spin–orbit coupling a gap in r²SCAN is usually too narrow, so it needn't be nearer the real one than the gap without.", "r²SCAN can choose the wrong magnetic order, or give one to a crystal that really has none."], "caution": "Some of these results are doubtful; see the notes after them.", "structure": {"cell": {"a": 5.865, "c": 9.989}, "sites": [["Sr", "2b", 0, 0, 0], ["Bi", "2c", "1/3", "2/3", 0.25], ["Pu", "2d", "2/3", "1/3", 0.25], ["O", "12i", 0.0419, 0.3843, 0.6401]], "relaxed_in": "r²SCAN", "before_relaxation": {"source": "a calculated one from the Alexandria database", "space_group": "P-31c", "cell": {"a": 5.893, "c": 10.232}, "sites": [["Sr", "2b", 0, 0, 0], ["Bi", "2c", "1/3", "2/3", 0.25], ["Pu", "2d", "2/3", "1/3", 0.25], ["O", "12i", 0.0417, 0.3836, 0.6411]]}}, "values": {"formation_energy_eV_per_atom": -2.292, "energy_above_hull_meV_per_atom": 88, "cohesive_energy_eV_per_atom": 5.0, "band_gap_eV": 2.0, "gap_is_direct": true, "least_direct_gap_eV": 2.0, "density_g_per_cm3": 7.11, "volume_Å3_per_atom": 16.53, "magnetic_order": "antiferromagnetic", "kind_of_order_is_decided_in_this_method": false, "net_moment_μB_per_formula_unit": 0.0, "formation_energy_with_spin_orbit_eV_per_atom": -2.304, "band_gap_with_spin_orbit_eV": 1.59, "dimensions_of_bonding": 3, "is_polar": false, "nearest_neighbours_Å": {"Pu–O": 2.01, "Bi–O": 2.34, "Sr–O": 2.56}, "neighbours": {"Sr": "6 O at 2.56 Å [SrO₆ octahedron]", "Bi": "6 O at 2.34 Å [BiO₆ octahedron, angles 71 to 100°]", "Pu": "6 O at 2.01 Å [PuO₆ octahedron, angles 85 to 93°]", "O": "1 Pu at 2.01 Å, 1 Bi at 2.34 Å and 1 Sr at 2.56 Å"}, "shortest_distances_of_other_pairs_Å": {"Bi–Pu": 3.39}, "lowest_mixture_of_other_formulas": [{"formula": "SrPuO4", "space_group": "Pbcm", "share_of_atoms": 0.667, "formation_energy_eV_per_atom": -3.02, "structure_is_by_analogy": true}, {"formula": "BiO2", "space_group": "C2/c", "share_of_atoms": 0.333, "formation_energy_eV_per_atom": -1.1, "structure_is_from": "the Materials Project"}], "energy_above_that_mixture_meV_per_atom": 88}, "notes_on_the_results": {"notes": ["The lowest orders that were compared lie within 1 meV per magnetic atom of each other, so in this method the crystal would order only below about 10 K, if at all, unless other pairs of spins couple more strongly.", "Through its 6 O, Sr shares corners with 6 Bi and 6 Pu. Through its 6 O, Bi shares edges with 3 Pu, and corners with 6 Sr. Through its 6 O, Pu shares edges with 3 Bi, and corners with 6 Sr.", "The formation energy is relative to fcc Sr (ferromagnetic in r²SCAN, unlike the real metal; the moments lower that metal by about 8 meV per Sr atom), rhombohedral Bi, distorted δ-Pu (not its usual form, antiferromagnetic in r²SCAN, unlike the real metal) and O₂ molecules.", "The magnetic order is undecided, since the lowest states are too close to rank with confidence.", "Its band edges weren't searched for again with spin–orbit coupling, so its gap with that may be too wide."]}, "run_times": {"relaxation_and_ground_state": ["The learned potential PET-OMat, first guess at the structure, which DFT may not use (18 atoms): 10 s on 4 vCPUs (AMD EPYC).", "r²SCAN single point, 5 runs (18 atoms): from 12 s (48 k-points, light settings) to 96 s (48 k-points, spin-polarised, light settings) on 4 vCPUs (Intel Xeon), summing to 4.5 min.", "r²SCAN single point, 13 runs (spin-polarised): from 13 s (36 atoms, 24 k-points, light settings) to 4.8 min (36 atoms, 96 k-points) on 16 vCPUs, summing to 13 min.", "r²SCAN relaxation (18 atoms, 48 k-points, spin-polarised, 5 steps): 50 s on 16 vCPUs (Intel Xeon).", "r²SCAN single point with band energies, 4 runs (36 atoms, spin-polarised): from 46 s (12 k-points, bands at 15 k-points) to 3.8 min (96 k-points, bands at 68 k-points) on 16 vCPUs, summing to 8.7 min.", "r²SCAN+SOC single point with band energies (36 atoms, 12 k-points, bands at 15 k-points): 9.8 min on 16 vCPUs (Intel Xeon).", "Together these used 9.1 vCPU-hours."]}}